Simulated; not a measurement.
{"formula": "K2LiPaS4", "space_group": "P2/m", "property": "spin–orbit splittings at the band edges", "method": {"name": "r²SCAN with spin–orbit coupling", "program": "dft", "known_error": "In our tests on 11 semiconductors with no atom heavier than tellurium, r²SCAN's split-off energies were typically 5% under the measured ones (in Carrier and Wei, arXiv:cond-mat/0403409), while its gaps are usually too narrow, and its spin splittings have had only one test against measurement (Sakano et al., arXiv:1205.3005)."}, "notes": ["The bands, and so the gap, were made self-consistent with spin–orbit coupling, with no atom moved.", "The crystal has an inversion, which with time reversal keeps every level twofold, so no band's spins are split.", "Coordinates of k are in the reciprocal axes of the conventional cell.", "The remaining notes are on the crystal's structure and ground state.", "Few compounds of Pa have been made, so a missing competing phase is likelier than usual.", "The gap in r²SCAN+rVV10 is typically 20 to 30% too narrow, by our tests.", "With spin–orbit coupling a gap in r²SCAN+rVV10 is usually too narrow, so it needn't be nearer the real one than the gap without."], "structure": {"cell": {"a": 6.676, "b": 4.108, "c": 7.555, "beta": 107.44}, "sites": [["K", "1a", 0, 0, 0], ["K", "1e", 0.5, 0.5, 0], ["Li", "1f", 0, 0.5, 0.5], ["Pa", "1g", 0.5, 0, 0.5], ["S", "2m", 0.2544, 0, 0.7013], ["S", "2n", 0.2708, 0.5, 0.3021]], "relaxed_in": "r²SCAN+rVV10", "starting_structure": "a calculated one from the Alexandria database"}, "values": {"r²SCAN_gap_without_the_coupling_eV": 1.91, "r²SCAN_gap_with_the_coupling_eV": 1.69, "valence_top_at": "near k = (0.26, 0.01, −0.4)", "conduction_bottom_at": "zone-boundary point k = (0.5, 0.5, 0)", "valence_spin_splitting_meV": 0, "valence_spin_splitting_coefficient_α_eV_Å": 0, "conduction_spin_splitting_meV": 0, "conduction_spin_splitting_coefficient_α_eV_Å": 0}, "ground_state": {"method": "r²SCAN+rVV10", "program": "dft", "energy_above_hull_meV_per_atom": 29, "magnetic_order": "none"}, "notes_on_the_results": {"notes": ["Without the coupling, the conduction edge at the zone-boundary point k = (0.5, 0.5, −0.5) has three levels within 329 meV. With it, the second pair of levels there lies 474 meV higher than the first, and the third 695 meV higher. The closest fit to one threefold level has a split-off energy of 538 meV. That doesn't count as a value, since they may be unrelated f levels of Pa.", "Without the coupling, the valence edge isn't a threefold level that lies clear of the other bands, so it gets no split-off energy."]}, "run_times": {"this_property": ["r²SCAN single point, 2 runs (8 atoms): 10 s (50 k-points) and 24 s (200 k-points) on 4 vCPUs (Intel Xeon).", "r²SCAN single point with band energies, 3 runs (8 atoms, 50 k-points): from 7 s (bands at 17 k-points) to 19 s (bands at 118 k-points) on 4 vCPUs (Intel Xeon), summing to 37 s.", "r²SCAN+SOC single point with band energies (8 atoms, 50 k-points, with a search for the band edges over many further k-points): 18 s on 16 vCPUs (Intel Xeon).", "Together these used 9.5 vCPU-minutes."]}}